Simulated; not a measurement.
{"material": "amorphous Al₀.₅Ta₀.₅O₁.₄₅N₀.₃₆ on 4H-SiC", "family": "amorphous insulators on GaN and silicon carbide", "design": {"channel": "4H-SiC", "host": "Ta", "guest": "Al", "share": 0.5, "nitrogen": 0.2}, "what": "one cell of amorphous Al₀.₅Ta₀.₅O₁.₄₅N₀.₃₆", "formula": "Al19Ta19N14O55", "method": "Quenched from the melt with the learned potential PET-MAD, which also gave the vibrations, and relaxed with its cell in r²SCAN (our DFT code). The gap with vibrations is from one snapshot, so its difference from the gap at rest is noisy. A gap is at Γ. It passes over one filled level for every 20 anions, and up to as many empty ones that are spread over fewer than ten atoms. The optical permittivity is from r²SCAN in VASP.", "check_against_measurements": {"summary": "Barriers for holes were compared with 18 photoemission values from three groups, mostly of simple oxides on GaN. A change of insulator within one group's values was 0.63 eV off, against 1.03 eV for predicting no change, but among the metal oxides alone it was hardly better than predicting no change. Barriers for electrons failed the same check (1.6 eV off, no better than no change), and oxynitrides, the interface's own dipole and the other properties are unchecked.", "properties": {"barrier for holes": {"bar": "missed, with an error in a change of 0.63 eV, where 0.5 was allowed and predicting no change gives 1.03", "least_change_taken_as_resolved": "0.65 eV"}}, "failed": {"barrier for electrons": "an error in a change of 1.63 eV, against a bar of 0.50 and 1.60 for predicting no change"}}, "known_limit": "Against 12 measured cases on GaN and SiC, ten of this method's conduction edges were within about 0.8 eV, as often high as low. MgO's was about 3 eV too low, and that of an oxide of Al and Ti 1.5 eV too high. So a change in the barrier for electrons between insulators was no better than predicting none.", "caveats": ["By our own rule, a cell is partly crystallised if its cations' strongest Bragg peak is over half a perfect crystal's. Glassy ones have 0.15 to 0.4 of it, and some lie between.", "The hybrid's gaps of these glasses can miss those of real films by about 2 eV either way. Silica's is 9.9 eV against a measured 8.9 (Afanas'ev and Stesmans, 2000), and MgO's barriers on GaN are 2.3 eV for holes and 0.1 for electrons, against a measured 1.2 and 2.8 (Supardan and colleagues, 2019)."], "quench_ps": 14.4, "partly_crystallised": false, "density_g_cm3": 5.961, "optical_permittivity_zz": 4.02, "gap_ev": {"r2scan": 3.319, "hse06": 4.235, "dielectric_dependent_pbe0": 4.989, "dielectric_dependent_pbe0_with_vibrations": 4.749}, "cations": {"Al": {"anions_around": 4.211, "median_bond_angstrom": 1.81}, "Ta": {"anions_around": 5.684, "median_bond_angstrom": 1.999}}, "largest_force_left_ev_angstrom": 0.055, "structure_from_learned_potential": {"lattice_angstrom": [[11.204, 0.0, 0.0], [0.0, 11.204, 0.0], [0.0, 0.0, 11.204]], "sites_fractional": [["O", 0.0519, 0.857, 0.1094], ["Ta", 0.6587, 0.4961, 0.6883], ["O", 0.3046, 0.6958, 0.4263], ["O", 0.4918, 0.2621, 0.0756], ["Al", 0.6278, 0.9804, 0.56], ["Al", 0.1293, 0.7907, 0.9729], ["Al", 0.4388, 0.648, 0.3587], ["Al", 0.0249, 0.9186, 0.3294], ["Al", 0.079, 0.0654, 0.5709], ["Ta", 0.6412, 0.2906, 0.1408], ["N", 0.8797, 0.0101, 0.9984], ["O", 0.2605, 0.4493, 0.4965], ["O", 0.4963, 0.5248, 0.4251], ["O", 0.3943, 0.5076, 0.012], ["O", 0.6036, 0.6768, 0.0858], ["O", 0.0707, 0.7715, 0.3585], ["O", 0.7157, 0.1114, 0.5715], ["Ta", 0.3241, 0.3011, 0.0779], ["O", 0.3083, 0.3174, 0.9054], ["O", 0.0841, 0.0212, 0.7193], ["O", 0.3611, 0.1615, 0.3057], ["O", 0.8885, 0.7194, 0.5305], ["O", 0.5684, 0.7429, 0.3618], ["Al", 0.7395, 0.099, 0.978], ["O", 0.4399, 0.2714, 0.5088], ["N", 0.7692, 0.3523, 0.7084], ["O", 0.6869, 0.241, 0.9463], ["O", 0.3389, 0.4014, 0.2106], ["O", 0.2051, 0.1305, 0.4941], ["N", 0.6076, 0.2807, 0.3031], ["O", 0.2049, 0.7824, 0.8256], ["O", 0.8922, 0.9434, 0.2431], ["Ta", 0.2193, 0.3917, 0.7874], ["Ta", 0.5971, 0.8782, 0.2546], ["Ta", 0.5048, 0.1712, 0.3789], ["O", 0.9905, 0.1819, 0.1434], ["O", 0.155, 0.5461, 0.2761], ["N", 0.6564, 0.4936, 0.863], ["O", 0.6896, 0.4519, 0.1219], ["Ta", 0.827, 0.2314, 0.6043], ["O", 0.193, 0.9446, 0.9655], ["Al", 0.8745, 0.8759, 0.5631], ["O", 0.8907, 0.6217, 0.7603], ["O", 0.7371, 0.1414, 0.1394], ["N", 0.1163, 0.6674, 0.602], ["O", 0.7928, 0.5273, 0.5528], ["O", 0.8761, 0.3684, 0.9804], ["Ta", 0.5781, 0.8372, 0.9964], ["Al", 0.7578, 0.3596, 0.8755], ["N", 0.521, 0.7152, 0.8746], ["Ta", 0.9504, 0.0158, 0.822], ["Ta", 0.8829, 0.8292, 0.0745], ["Al", 0.8025, 0.5433, 0.1903], ["N", 0.1287, 0.0236, 0.2659], ["O", 0.8659, 0.1444, 0.7702], ["Ta", 0.272, 0.5561, 0.1355], ["Ta", 0.1253, 0.0499, 0.0909], ["O", 0.7625, 0.5814, 0.3409], ["Al", 0.5282, 0.0168, 0.8123], ["O", 0.1256, 0.2943, 0.3527], ["O", 0.0668, 0.4284, 0.6483], ["Ta", 0.9707, 0.5807, 0.6193], ["Ta", 0.1432, 0.3284, 0.5312], ["O", 0.6329, 0.9998, 0.9281], ["N", 0.4834, 0.8788, 0.138], ["O", 0.5761, 0.9175, 0.6977], ["Ta", 0.15, 0.6458, 0.424], ["Al", 0.0718, 0.4098, 0.2499], ["O", 0.9772, 0.7914, 0.9204], ["O", 0.309, 0.0129, 0.7103], ["Al", 0.2476, 0.6895, 0.7067], ["O", 0.4313, 0.9263, 0.8942], ["N", 0.8701, 0.8957, 0.7261], ["O", 0.3786, 0.6495, 0.2143], ["Al", 0.8544, 0.4621, 0.4068], ["Al", 0.8566, 0.7628, 0.8205], ["Ta", 0.3748, 0.1444, 0.6354], ["Al", 0.2054, 0.1486, 0.3298], ["Al", 0.4214, 0.4311, 0.5176], ["Al", 0.2849, 0.9185, 0.8361], ["O", 0.7554, 0.7894, 0.9384], ["O", 0.4839, 0.0543, 0.5238], ["N", 0.252, 0.1541, 0.1064], ["O", 0.2741, 0.5429, 0.7604], ["Al", 0.8771, 0.0757, 0.1602], ["O", 0.003, 0.2067, 0.5739], ["N", 0.2509, 0.2753, 0.6608], ["Ta", 0.7121, 0.6925, 0.4825], ["N", 0.7246, 0.867, 0.489], ["N", 0.1408, 0.3901, 0.097], ["O", 0.0732, 0.3869, 0.8625], ["O", 0.7135, 0.8759, 0.1328], ["Al", 0.5201, 0.7638, 0.7116], ["O", 0.0067, 0.5093, 0.45], ["O", 0.9131, 0.4376, 0.2495], ["O", 0.9899, 0.9617, 0.4877], ["O", 0.0679, 0.1485, 0.9346], ["Ta", 0.0255, 0.3007, 0.0028], ["O", 0.8654, 0.6724, 0.1298], ["O", 0.4907, 0.1568, 0.7519], ["Ta", 0.545, 0.5772, 0.9674], ["O", 0.5903, 0.0274, 0.3279], ["O", 0.8279, 0.3165, 0.461], ["O", 0.377, 0.7568, 0.6614], ["O", 0.5084, 0.4418, 0.6515], ["O", 0.1881, 0.6613, 0.0393], ["N", 0.632, 0.6685, 0.6328]]}, "structure_after_r2scan": {"lattice_angstrom": [[11.146, 0.33, -0.095], [0.33, 11.358, 0.224], [-0.095, 0.224, 11.076]], "sites_fractional": [["O", 0.0663, 0.8539, 0.1107], ["Ta", 0.6469, 0.4949, 0.6784], ["O", 0.3105, 0.6819, 0.4547], ["O", 0.4908, 0.26, 0.0943], ["Al", 0.6276, 0.988, 0.559], ["Al", 0.1346, 0.7858, 0.9724], ["Al", 0.4377, 0.6515, 0.3663], ["Al", 0.0448, 0.9183, 0.3272], ["Al", 0.0777, 0.0629, 0.5721], ["Ta", 0.6397, 0.2915, 0.1491], ["N", 0.8723, 0.014, 0.997], ["O", 0.2474, 0.4525, 0.4971], ["O", 0.4895, 0.5131, 0.4102], ["O", 0.4156, 0.5433, 0.0169], ["O", 0.6473, 0.665, 0.0985], ["O", 0.0834, 0.7688, 0.3609], ["O", 0.7187, 0.111, 0.5581], ["Ta", 0.3105, 0.2829, 0.0982], ["O", 0.3219, 0.3347, 0.9287], ["O", 0.0814, 0.0111, 0.7209], ["O", 0.333, 0.1998, 0.2856], ["O", 0.8842, 0.7265, 0.5272], ["O", 0.5578, 0.7479, 0.371], ["Al", 0.7262, 0.0987, 0.9857], ["O", 0.4215, 0.2723, 0.5011], ["N", 0.7542, 0.3463, 0.6966], ["O", 0.6734, 0.2403, 0.9461], ["O", 0.3458, 0.4146, 0.2006], ["O", 0.2064, 0.1245, 0.5002], ["N", 0.6051, 0.2787, 0.314], ["O", 0.1923, 0.7731, 0.8218], ["O", 0.9068, 0.9417, 0.2411], ["Ta", 0.2293, 0.3928, 0.7974], ["Ta", 0.5946, 0.8828, 0.2598], ["Ta", 0.4858, 0.1807, 0.3656], ["O", 0.0003, 0.1667, 0.1415], ["O", 0.1548, 0.5443, 0.2716], ["N", 0.6559, 0.4873, 0.852], ["O", 0.6848, 0.4515, 0.1163], ["Ta", 0.8213, 0.2308, 0.594], ["O", 0.2142, 0.9223, 0.9639], ["Al", 0.8721, 0.883, 0.5505], ["O", 0.8996, 0.6316, 0.7679], ["O", 0.7397, 0.1425, 0.1472], ["N", 0.1145, 0.6611, 0.6013], ["O", 0.792, 0.5363, 0.5551], ["O", 0.8741, 0.3438, 0.9657], ["Ta", 0.5913, 0.835, 1.0], ["Al", 0.7489, 0.3446, 0.8652], ["N", 0.5532, 0.7126, 0.882], ["Ta", 0.9451, 0.0073, 0.8197], ["Ta", 0.8931, 0.835, 0.0818], ["Al", 0.7811, 0.5695, 0.1816], ["N", 0.1494, 0.0209, 0.2665], ["O", 0.8634, 0.1419, 0.7602], ["Ta", 0.2892, 0.5663, 0.1387], ["Ta", 0.1503, 0.0332, 0.0836], ["O", 0.7527, 0.5956, 0.3399], ["Al", 0.5209, 0.0147, 0.8131], ["O", 0.1099, 0.2997, 0.3631], ["O", 0.0566, 0.429, 0.6598], ["Ta", 0.9677, 0.5876, 0.6226], ["Ta", 0.1301, 0.3354, 0.5404], ["O", 0.6237, 0.0024, 0.9361], ["N", 0.4889, 0.8573, 0.1376], ["O", 0.5771, 0.9209, 0.6968], ["Ta", 0.158, 0.6328, 0.4261], ["Al", 0.0655, 0.4185, 0.2484], ["O", 0.9807, 0.8129, 0.9184], ["O", 0.313, 0.0115, 0.7121], ["Al", 0.2447, 0.6862, 0.706], ["O", 0.4409, 0.9093, 0.8906], ["N", 0.8642, 0.8997, 0.7161], ["O", 0.3644, 0.6728, 0.2255], ["Al", 0.8534, 0.4731, 0.4029], ["Al", 0.8615, 0.7712, 0.8219], ["Ta", 0.3666, 0.1426, 0.631], ["Al", 0.1906, 0.154, 0.3374], ["Al", 0.4116, 0.4293, 0.5093], ["Al", 0.2972, 0.8886, 0.8202], ["O", 0.7673, 0.7972, 0.9453], ["O", 0.4833, 0.0624, 0.5125], ["N", 0.28, 0.123, 0.0739], ["O", 0.2796, 0.5395, 0.7571], ["Al", 0.8845, 0.0737, 0.1548], ["O", 0.0014, 0.2074, 0.5746], ["N", 0.2463, 0.2756, 0.6696], ["Ta", 0.708, 0.7009, 0.4819], ["N", 0.7165, 0.8767, 0.4743], ["N", 0.1372, 0.3511, 0.1143], ["O", 0.0875, 0.3879, 0.8786], ["O", 0.7181, 0.8797, 0.1443], ["Al", 0.5243, 0.7713, 0.7218], ["O", 0.0058, 0.5101, 0.4533], ["O", 0.9056, 0.4548, 0.2453], ["O", 0.9942, 0.9641, 0.483], ["O", 0.0688, 0.1313, 0.9302], ["Ta", 0.0267, 0.2793, 0.9987], ["O", 0.8815, 0.6806, 0.1377], ["O", 0.487, 0.1546, 0.7461], ["Ta", 0.5736, 0.5728, 0.9801], ["O", 0.5509, 0.0376, 0.2966], ["O", 0.824, 0.3292, 0.4554], ["O", 0.3692, 0.7769, 0.697], ["O", 0.4968, 0.4433, 0.6449], ["O", 0.1777, 0.6436, 0.0317], ["N", 0.6188, 0.6722, 0.626]]}, "run_times": ["r²SCAN and HSE06 on the channel's crystal in our DFT code (8 atoms): 8 s on 16 vCPUs (Intel Xeon).", "melt, quench and vibrations of the glass with PET-MAD, 6 runs (107 atoms): 2,196 to 2,547 s each on 4 vCPUs (AMD EPYC).", "r²SCAN relaxation of the glass in our DFT code, 6 runs (107 atoms): 166 to 390 s each on 16 vCPUs (AMD EPYC, Intel Xeon).", "levels of the glass in our DFT code, once with HSE06 and twice with dielectric-dependent PBE0, 6 runs (107 atoms): 155 to 775 s each on 16 vCPUs (AMD EPYC, Intel Xeon).", "melt and quench of the insulator on the channel with PET-MAD, 10 runs (286 atoms): 1,105 to 1,803 s each on 16 vCPUs (AMD EPYC).", "r²SCAN relaxation of the stack in our DFT code, 10 runs (382 atoms): 246 to 665 s each on 16 vCPUs (Intel Xeon)."]}